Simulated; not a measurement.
{"formula": "ZnSb", "space_group": "Pbca", "property": "relaxed structure and ground state", "method": {"name": "r²SCANh", "program": "dft", "in_general": "The crystal is relaxed with density functional theory in a plane-wave PAW code, using r²SCANh, a hybrid of r²SCAN with a tenth of exact exchange, with spin. DFT starts from a learned potential's guess (PET-MAD or PET-OMat) where that lies near the starting structure, and from the starting structure too where the guess goes far. A few collinear magnetic orders are tried wherever a moment survives, and the relaxation keeps the starting symmetry unless such an order lowers it. All this is at 0 K, for perfectly ordered crystals, without zero-point energy, spin–orbit coupling, a Hubbard U or long-range dispersion forces. Here r²SCAN relaxes each crystal first and searches its magnetic orders. r²SCANh then relaxes it again on a coarser k-mesh, and its energy is corrected to the usual mesh by the change that r²SCAN shows between the two. That leaves an error of about 2 meV per atom in an insulator, and up to 20 in a metal. Where both functionals give a crystal no moments and a gap of over 0.15 eV, and r²SCAN shows that the coarser mesh displaces its structure, that is corrected in the same way."}, "values": {"volume_Å3_per_atom": 24.38, "density_g_per_cm3": 6.37, "formation_energy_eV_per_atom": -0.101, "band_gap_eV": 0.76, "least_direct_gap_eV": 1.06, "magnetic_order": "none"}, "structure": {"cell": {"a": 6.2, "b": 7.735, "c": 8.135}, "sites": [["Zn", "8c", 0.0369, 0.1047, 0.1272], ["Sb", "8c", 0.1411, 0.5829, 0.8917]], "relaxed_in": "r²SCANh", "starting_structure": "a measured one from the Crystallography Open Database", "before_relaxation": {"space_group": "Pbca", "cell": {"a": 6.218, "b": 7.741, "c": 8.115}, "sites": [["Zn", "8c", 0.0461, 0.1115, 0.1327], ["Sb", "8c", 0.142, 0.5841, 0.8917]]}}, "measured": ["Measured at an unlisted temperature: a = 6.218 Å, b = 7.741 Å and c = 8.115 Å (Wyckoff, Crystal Structures, volume 1, 1963; COD 9008882). The relaxed volume is 0.1% smaller. In the measured cell, the relaxed fractional coordinates put every atom within 0.09 Å of its measured place."], "notes_on_the_results": {"notes": ["Relaxed ZnSb: space group Pbca, 16 atoms in the primitive cell, 24.38 Å³ per atom, 6.37 g/cm³", "Neighbours: Zn has 4 Sb at 2.66 to 2.85 Å and 1 Zn at 2.67 Å. Sb has 4 Zn at 2.66 to 2.85 Å and 1 Sb at 2.79 Å.", "Formation energy: −0.101 eV per atom, from hcp Zn (space group P6_3/mmc) and rhombohedral Sb (space group R-3m).", "Magnetism: no moments.", "r²SCAN had relaxed the crystal to 24.45 Å³ per atom.", "Band gap (r²SCANh): 0.76 eV, indirect, from a point near k = (0.43, 0, 0) to a point near k = (0, 0, 0.4). The least direct gap is 1.06 eV, at a point near k = (0.47, 0, 0). On this structure r²SCAN's gap is 0.37 eV, and its least direct gap is 0.68 eV. Here k is in the reciprocal axes of the conventional cell."]}, "run_times": {"this_calculation": ["r²SCAN single point, 5 runs (16 atoms): from 9 s (36 k-points) to 37 s (24 k-points, spin-polarised) on 4 vCPUs (AMD EPYC), summing to 1.8 min.", "r²SCAN relaxation (16 atoms, 48 k-points, 6 steps): 34 s on 16 vCPUs (AMD EPYC).", "r²SCANh relaxation (16 atoms, 36 k-points, 4 steps): 4.6 min on 16 vCPUs (AMD EPYC).", "r²SCAN single point with band energies, 3 runs (16 atoms, 72 k-points): from 14 s (bands at 94 k-points) to 19 s (bands at 45 k-points) on 16 vCPUs, summing to 47 s.", "r²SCAN single point with band energies, 2 runs (16 atoms, 72 k-points, bands at 7 k-points): 15 to 17 s each on 4 vCPUs (AMD EPYC).", "r²SCANh single point (16 atoms, 54 k-points): 2.6 min on 16 vCPUs (Intel Xeon).", "r²SCANh single point with band energies (16 atoms, 54 k-points, bands at 8 k-points): 3.9 min on 16 vCPUs (AMD EPYC).", "Together these used 3.5 vCPU-hours."]}}